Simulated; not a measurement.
{"formula": "NiCr2GeO6", "space_group": "R3", "property": "magnetic ordering temperature, exchange couplings and magnons", "method": {"name": "r²SCAN+U (U = 2.4 eV on Ni and 1 eV on Cr) fit to collinear orders' energies, with a classical Monte Carlo", "program": "The DFT code and UppASD 6.0.2", "known_error": "On oxides and fluorides with a U it was mostly too low, and came within a quarter of the measured ordering temperature for 7 of 9 in our first test but only 1 of 11 in a second, where it gave 0.1 to 2 times the measured one, and it was far too high for a ferromagnetic iodide."}, "notes": ["The couplings are from the energies of collinear orders, with the relaxed crystal held. 23 runs were made, in cells of up to 20 atoms. The k-meshes have 49 to 98 points.", "In a ferrimagnet the Curie–Weiss temperature describes only the susceptibility far above the transition, and says little about the transition itself.", "The magnons are from linear spin-wave theory without anisotropy.", "The Curie–Weiss temperature is much rougher than an ordering temperature, and can have the wrong sign where couplings compete.", "A coupling's neighbours are the number of such pairs that an atom of its first site has, on average.", "With a U the couplings and magnons may still be too strong. Classical spins order too low, which can hide that in the temperature.", "An element's sites are numbered as they come in the structure.", "The remaining notes are on the crystal's structure and ground state.", "In our tests on oxides, the gap in r²SCAN with a U missed measured ones by 0.5 eV on average, and was about as often too wide as too narrow.", "r²SCAN+U can choose the wrong magnetic order, or give one to a crystal that really has none."], "values": {"curie_temperature_K": 106, "mean_field_temperature_K": 149, "curie_weiss_temperature_K": -5.8, "model_keeps_the_order": true, "magnon_bandwidth_meV": 40, "spin_wave_stiffness_meV_Å2": 103, "exchange_stiffness_pJ_per_m": 1.7, "mean_spins_with_what_they_induce_μB": {"Ni": 2.0, "Cr1": 3.0, "Cr2": 3.0}, "chief_couplings": [{"pair": "Ni–Cr1", "distance_Å": 2.74, "neighbours": 1, "spins": "opposed", "J_meV": -2.9}, {"pair": "Ni–Cr1", "distance_Å": 3.37, "neighbours": 3, "spins": "opposed", "J_meV": -9.3}, {"pair": "Ni–Cr1", "distance_Å": 5.68, "neighbours": 3, "spins": "opposed", "J_meV": -0.37}, {"pair": "Ni–Cr1", "distance_Å": 6.01, "neighbours": 3, "spins": "opposed", "J_meV": 0.25}, {"pair": "Ni–Cr2", "distance_Å": 2.92, "neighbours": 3, "spins": "opposed", "J_meV": -0.13}, {"pair": "Ni–Cr2", "distance_Å": 4.01, "neighbours": 1, "spins": "opposed", "J_meV": 0.2}, {"pair": "Ni–Cr2", "distance_Å": 5.78, "neighbours": 3, "spins": "opposed", "J_meV": -0.8}, {"pair": "Cr1–Cr2", "distance_Å": 3.64, "neighbours": 3, "spins": "parallel", "J_meV": 3.2}, {"pair": "Cr1–Cr2", "distance_Å": 3.66, "neighbours": 3, "spins": "parallel", "J_meV": 4.8}, {"pair": "Cr1–Cr1", "distance_Å": 4.98, "neighbours": 6, "spins": "parallel", "J_meV": -0.5}, {"pair": "Ni–Ni", "distance_Å": 5.35, "neighbours": 6, "spins": "parallel", "J_meV": -0.12}, {"pair": "Cr2–Cr2", "distance_Å": 5.35, "neighbours": 6, "spins": "parallel", "J_meV": -0.47}]}, "structure": {"cell": {"a": 4.976, "c": 13.542}, "sites": [["Ni", "3a", 0, 0, 0], ["Cr", "3a", 0, 0, 0.2026], ["Cr", "3a", 0, 0, 0.704], ["Ge", "3a", 0, 0, 0.505], ["O", "9b", 0.0104, 0.357, 0.7755], ["O", "9b", 0.045, 0.6753, 0.2689]], "relaxed_in": "r²SCAN+U (U = 2.4 eV on Ni and 1 eV on Cr)", "starting_structure": "a calculated one from the Alexandria database"}, "ground_state": {"method": "r²SCAN+U", "program": "dft", "energy_above_hull_meV_per_atom": 25, "magnetic_order": "ferrimagnetic"}, "notes_on_the_results": {"notes": ["They are fitted to E = −Σ J e·e over pairs of unit vectors, so a positive J favours parallel spins. There are 16 couplings, out to 6.0 Å, which take in those of longer bonds. Of the couplings, 4 are too small to tell from none, and taken as none. The fit has no separate term for one bond within that reach. The fit misses the energies by 0.08 meV per spin, where those energies span 37 meV per spin.", "All of one atom's couplings add up to: Ni +33.3, Cr1 +52.2, Cr2 +23.9 meV. In such a sum each counts as positive where it favours this order. In the model, parallel spins lie 23 meV per spin above this order, with the structure held.", "In the model this order is stable against every small turn, so no spiral, canting or other order lies lower.", "With the same couplings, quantum spins that all had one S would have mean-field and Curie–Weiss temperatures (S + 1)/S times as large as these classical ones. But the model's moments differ in size, and if the real spins do too, no such factor holds."]}, "run_times": {"this_property": ["r²SCAN+U single point, 12 runs (spin-polarised): from 13 s (10 atoms, 98 k-points) to 22 s (20 atoms, 49 k-points) on 4 vCPUs (AMD EPYC), summing to 3.5 min.", "r²SCAN+U single point, 11 runs (20 atoms, 60 k-points, spin-polarised): 12 to 22 s each on 16 vCPUs (AMD EPYC), summing to 2.9 min.", "UppASD, classical Heisenberg Monte Carlo temperature scan with the model's ground state and spin waves (3 spins and 32 couplings per cell, supercells of some thousands of spins): 17 s on 16 vCPUs (Intel Xeon).", "Together these used 66 vCPU-minutes."]}}